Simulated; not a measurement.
{"material": "amorphous Si₈₇Sr₁₃ oxynitride with 67% N", "nominal_atomic_percent": {"N": 39.09, "O": 19.25, "Si": 36.24, "Sr": 5.41}, "how_its_cells_were_made": "The learned potential PET-MAD-S 1.6 cooled 6 melts of about 102 atoms (starting temperature 3600 to 4400 K) at 79 to 97 K/ps, with its pressure corrected to DFT's, to 45% of their starting temperature, and then to 300 K in a few ps. VASP, in r²SCAN+rVV10 without spin, then relaxed each glass's atoms and volume at 0 K. Springs kept the hot anions from pairing. So fast a quench leaves more disorder than a real glass has, and the composition may really crystallise or unmix.", "cell": "Number 1 of 6. One cell's values scatter about the glass's.", "atoms_in_the_cell": {"N": 40, "O": 20, "Si": 37, "Sr": 6}, "structure": {"method": "A learned potential's quench, last relaxed in r²SCAN+rVV10 by our DFT code.", "cubic_cell_side_angstrom": 10.852, "positions_angstrom": {"N": [[5.54, 8.26, 2.62], [0.78, 9.34, 6.78], [9.51, 2.26, 6.31], [1.14, 9.7, 1.11], [10.04, 2.69, 9.01], [1.07, 10.05, 4.03], [3.65, 9.44, 4.71], [10.59, 8.03, 2.75], [5.98, 2.63, 4.16], [3.15, 4.69, 7.88], [4.51, 3.84, 10.27], [3.5, 1.3, 3.68], [0.07, 7.02, 0.24], [4.52, 5.87, 5.92], [6.43, 5.87, 9.87], [9.8, 7.67, 8.25], [9.18, 4.17, 0.36], [9.74, 5.71, 3.3], [8.09, 1.68, 1.22], [7.43, 8.53, 9.06], [2.96, 7.67, 1.3], [1.28, 5.52, 1.87], [2.34, 5.83, 9.91], [0.72, 1.3, 0.1], [6.55, 4.2, 1.64], [0.69, 1.09, 8.02], [8.35, 1.29, 3.84], [6.88, 0.45, 6.0], [10.25, 7.84, 5.39], [10.1, 0.01, 2.07], [9.8, 9.7, 10.29], [5.34, 1.18, 1.18], [7.75, 7.54, 0.92], [4.16, 4.21, 3.37], [5.84, 4.03, 7.74], [7.13, 6.51, 6.98], [6.95, 2.74, 10.15], [1.23, 6.39, 7.03], [8.77, 0.14, 8.04], [8.51, 4.74, 8.28]], "O": [[7.6, 10.03, 2.13], [0.16, 2.18, 4.17], [3.4, 7.69, 8.3], [3.81, 3.13, 5.88], [9.68, 10.63, 5.41], [2.89, 10.27, 8.1], [8.07, 7.99, 3.68], [8.02, 8.93, 6.54], [7.09, 10.81, 10.18], [1.97, 3.07, 9.58], [5.88, 8.12, 5.22], [1.17, 8.53, 9.31], [3.28, 9.64, 10.36], [6.6, 5.44, 4.32], [5.33, 8.13, 10.75], [3.6, 10.27, 1.96], [4.91, 1.56, 8.75], [4.76, 5.93, 1.21], [2.19, 0.66, 5.91], [5.75, 10.76, 3.68]], "Si": [[3.04, 4.33, 9.55], [4.43, 4.46, 6.78], [1.58, 10.74, 7.23], [1.74, 6.46, 0.53], [4.7, 7.54, 1.28], [0.07, 9.43, 5.27], [2.46, 6.27, 8.15], [10.64, 6.44, 1.95], [7.8, 3.35, 0.82], [6.94, 5.29, 8.28], [5.62, 4.92, 0.29], [0.16, 7.66, 6.98], [8.52, 0.49, 2.33], [10.49, 8.13, 9.85], [4.64, 0.57, 2.53], [0.67, 2.04, 9.5], [8.25, 10.52, 6.47], [6.84, 7.52, 10.41], [9.79, 1.52, 7.78], [2.66, 10.76, 4.48], [10.79, 10.73, 0.48], [9.07, 3.93, 9.57], [5.13, 9.05, 4.1], [8.15, 7.78, 7.68], [0.3, 9.59, 2.57], [9.54, 7.3, 3.88], [8.33, 10.02, 9.45], [6.0, 6.52, 5.57], [5.86, 4.25, 3.27], [5.59, 2.96, 9.11], [7.33, 8.4, 2.26], [2.72, 9.3, 1.02], [2.68, 8.93, 9.03], [4.22, 2.8, 4.28], [6.73, 1.24, 0.26], [6.77, 1.16, 4.52], [9.73, 1.5, 4.83]], "Sr": [[0.14, 3.24, 1.98], [2.82, 6.34, 3.87], [5.38, 10.24, 7.69], [3.38, 1.27, 10.62], [1.34, 3.16, 6.36], [8.59, 4.54, 5.63]]}}, "density": {"method": "The volume that VASP's r²SCAN+rVV10 gave after the learned potential's quench.", "known_error": "It was 4% from the measured density (root mean square) in 45 oxide glasses and dense films.", "g_per_cm3": 3.18}, "thermal_conductivity": {"method": "Calculated by the harmonic theory of Allen and Feldman, in r²SCAN+rVV10 without spin, by our plane-wave PAW DFT code. That relaxed the cell's atoms again at its volume, to 0.003 eV/Å, and found its force constants by perturbation theory, at 500 eV and Γ. They were interpolated to 4×4×4 wavevectors, with the long-ranged forces of the Born charges. A mode's diffusivity sums its couplings to the others by the heat flux, and we gave that sum's delta function a Gaussian's standard deviation of 1.6 meV, which is four spacings of the lower half of the modes. The modes have Bose–Einstein statistics, and the structure is frozen at every temperature. Anharmonicity, the long free paths of sound waves, any electrons' heat and a film's interfaces are left out.", "known_error": "It usually reads low, and it failed its check on films. For about 55 bulk oxide glasses at room temperature, it gave a median 0.8 of the measured value, and 0.65 to 1.1 for eight in ten. About a quarter of those were measured as diffusivities, which we multiplied by our own heat capacities. For 19 oxide and nitride films the median was 0.8 too, but that range was 0.5 to 1.6, and it predicted the changes between one laboratory's films no better than assuming none. In–Zn and In–Ga–Zn oxides read 0.45 to 0.75, and no oxide of Hf or Zr could be checked. Other temperatures are nearly unchecked, and the cold values can be much lower still, as Si₃N₄'s was at 100 K.", "at_300_k_w_per_m_k": 1.01, "along_x_y_and_z_at_300_k_w_per_m_k": [0.961, 0.915, 1.14], "by_temperature_w_per_m_k": {"100 K": 0.395, "150 K": 0.618, "200 K": 0.786, "250 K": 0.911, "300 K": 1.01, "400 K": 1.13, "500 K": 1.21, "600 K": 1.26}}, "dielectric_response": {"method": "Perturbation theory in r²SCAN+rVV10 by our DFT code, on a shifted 2×2×2 mesh, with the ions' part from the harmonic modes at Γ. One soft mode can dominate that part in a cell.", "known_error": "These weren't themselves checked against measurements. In 356 oxide cells both constants were a median 2% above those of a method in VASP, whose static constant erred by about 25% against measured oxides. That one was 1.6 to 1.8 times too high for five of nine films with much La or Zr, and only 0.4 to 0.6 of the four highest measured constants, those of Nb₂O₅, SrTa₂O₆, LaLuO₃ and a bismuth borate.", "electronic_dielectric_constant": 3.54, "static_dielectric_constant": 10.9, "mean_born_charges_e": {"N": -2.31, "O": -2.03, "Si": 3.18, "Sr": 2.58}}, "run_times": ["r²SCAN+rVV10 relaxation, perturbation theory with a field and Allen–Feldman sums in our DFT code (103 atoms): 451 s on 16 vCPUs (AMD EPYC)."]}